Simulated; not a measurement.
{"formula": "NaLiGe4O9", "space_group": "Pca2_1", "property": "electric field gradients and quadrupole couplings", "method": {"name": "r²SCAN", "program": "dft", "known_error": "In our tests on 74 crystals, 83 quadrupole couplings of various elements lay typically 10% from the measured ones, and within 25% four times in five, though small ones can be far off."}, "notes": ["The gradients are for atoms at rest. Vzz is the tensor's principal value of largest size. A coupling is the size of eQVzz/h, for the isotope's tabulated quadrupole moment Q (Stone, IAEA, INDC(NDS)-0833, 2021). A site's number counts its element's sites in the structure's order.", "The remaining notes are on the crystal's structure and ground state.", "The gap in r²SCAN is typically 20 to 30% too narrow, by our tests."], "caution": "Some of these results are doubtful; see the notes after them.", "structure": {"cell": {"a": 15.944, "b": 4.678, "c": 9.342}, "sites": [["Na", "4a", 0.0457, 0.0258, 0], ["Li", "4a", 0.2368, 0.9628, 0.2145], ["Ge", "4a", 0.098, 0.5094, 0.2717], ["Ge", "4a", 0.0953, 0.4928, 0.6891], ["Ge", "4a", 0.155, 0.9986, 0.48], ["Ge", "4a", 0.2063, 0.5004, 0.9787], ["O", "4a", -0.0035, 0.6583, 0.7175], ["O", "4a", 0.0712, 0.772, 0.395], ["O", "4a", 0.0729, 0.2234, 0.5662], ["O", "4a", 0.1309, 0.3551, 0.8572], ["O", "4a", 0.1429, 0.6718, 0.1141], ["O", "4a", 0.163, 0.2254, 0.3159], ["O", "4a", 0.1638, 0.7654, 0.642], ["O", "4a", 0.2377, 0.7652, 0.3915], ["O", "4a", 0.2416, 0.222, 0.5632]], "relaxed_in": "r²SCAN", "starting_structure": "a measured one from the Crystallography Open Database"}, "values": {"sites": {"Na": {"Vzz_1e21_V_per_m2": 1.48, "asymmetry": 0.19, "Vzz_axis": "at 82° to its shortest bond (to O)", "isotope": "23Na", "quadrupole_coupling_size_MHz": 3.71, "highest_NQR_line_MHz": 1.87}, "Li": {"Vzz_1e21_V_per_m2": -0.23, "asymmetry": 0.8, "isotope": "7Li", "quadrupole_coupling_size_MHz": 0.219, "highest_NQR_line_MHz": 0.12}, "Ge1": {"Vzz_1e21_V_per_m2": -7.33, "asymmetry": 0.57, "isotope": "73Ge", "quadrupole_coupling_size_MHz": 34.8, "highest_NQR_line_MHz": 5.64}, "Ge2": {"Vzz_1e21_V_per_m2": -6.32, "asymmetry": 0.57, "isotope": "73Ge", "quadrupole_coupling_size_MHz": 30.0, "highest_NQR_line_MHz": 4.86}, "Ge3": {"Vzz_1e21_V_per_m2": 1.49, "asymmetry": 0.89, "isotope": "73Ge", "quadrupole_coupling_size_MHz": 7.08, "highest_NQR_line_MHz": 1.1}, "Ge4": {"Vzz_1e21_V_per_m2": -7.8, "asymmetry": 0.75, "isotope": "73Ge", "quadrupole_coupling_size_MHz": 37.0, "highest_NQR_line_MHz": 5.87}, "O1": {"Vzz_1e21_V_per_m2": 10.7, "asymmetry": 0.6, "isotope": "17O", "quadrupole_coupling_size_MHz": 6.65, "highest_NQR_line_MHz": 1.88}, "O2": {"Vzz_1e21_V_per_m2": 11.4, "asymmetry": 0.64, "isotope": "17O", "quadrupole_coupling_size_MHz": 7.03, "highest_NQR_line_MHz": 1.98}, "O3": {"Vzz_1e21_V_per_m2": 11.3, "asymmetry": 0.65, "isotope": "17O", "quadrupole_coupling_size_MHz": 7.0, "highest_NQR_line_MHz": 1.96}, "O4": {"Vzz_1e21_V_per_m2": 11.9, "asymmetry": 0.56, "isotope": "17O", "quadrupole_coupling_size_MHz": 7.38, "highest_NQR_line_MHz": 2.1}, "O5": {"Vzz_1e21_V_per_m2": 11.1, "asymmetry": 0.6, "isotope": "17O", "quadrupole_coupling_size_MHz": 6.89, "highest_NQR_line_MHz": 1.95}, "O6": {"Vzz_1e21_V_per_m2": 11.3, "asymmetry": 0.6, "isotope": "17O", "quadrupole_coupling_size_MHz": 7.0, "highest_NQR_line_MHz": 1.98}, "O7": {"Vzz_1e21_V_per_m2": 11.5, "asymmetry": 0.56, "isotope": "17O", "quadrupole_coupling_size_MHz": 7.1, "highest_NQR_line_MHz": 2.02}, "O8": {"Vzz_1e21_V_per_m2": 11.6, "asymmetry": 0.42, "isotope": "17O", "quadrupole_coupling_size_MHz": 7.18, "highest_NQR_line_MHz": 2.08}, "O9": {"Vzz_1e21_V_per_m2": 11.7, "asymmetry": 0.42, "isotope": "17O", "quadrupole_coupling_size_MHz": 7.27, "highest_NQR_line_MHz": 2.11}}}, "ground_state": {"method": "r²SCAN", "program": "dft", "energy_above_hull_meV_per_atom": 0, "magnetic_order": "none"}, "notes_on_the_results": {"notes": ["Where the asymmetry is near 1, Vzz's sign and axis say little."]}, "run_times": {"this_property": ["r²SCAN single point with electric field gradients (60 atoms, 60 k-points): 24 s on 16 vCPUs (AMD EPYC)."]}}